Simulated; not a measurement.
{"material": "amorphous SiO₂/largely crystalline HfO₂ with an oxide layer of 75% Sr and 25% Lu", "family": "dipole layers between amorphous silica and largely crystalline hafnia", "design": {"dopant": "Sr", "codopant": "Lu", "share": 25}, "added_cations_1e14_per_cm2": {"Lu": 1.81, "Sr": 5.44}, "method": "Learned potentials made this structure. NEP89 quenched the two films, and PET-MAD relaxed them, and then, with every mass set to 25 u, melted the middle of the stack at 5000 K, held it at 3200 K for 4.5 ps, cooled it to 1400 K in 9 ps and then to 100 K, and relaxed it. r²SCAN at 500 eV (PAW, Γ point, dipole correction) then relaxed it for up to 12 steps, towards 0.12 eV/Å. Atoms tagged 0 stayed where the potentials put them, and those tagged 2 moved as one body. The undoped stacks' and crystalline oxides' values were calculated beforehand in the DFT code, with the same PAW files. A threshold shift is the vacuum step of a blank, which is the same stack with a layer of HfO₂, less this stack's.", "check_against_measurements": "This method missed its check: for six elements, differences between mean shifts were 0.32 V off, where 0.25 was allowed and predicting no change gives 0.44. That supports a large change's direction, and not its size. The other quantities are unchecked. No measured shift was compared for Lu. Measured with Sr alone, in other stacks: the most negative of five caps of unknown dose (Kirsch et al., Applied Physics Letters, 2008), whose shifts were 0.25 to 0.6 V in size (Sivasubramani et al., VLSI Symposium 2007).", "limits": "There is no silicon channel, gate metal or fixed charge, and the layer was put at the interface by hand. The potentials have no explicit long-range electrostatics. PET-MAD's energies favour large dipoles more than r²SCAN's do, so it probably exaggerates differences between layers. The slab's free faces can set its gap. The melt's height is fixed by an assumed volume for each oxide, which the added thickness mostly repeats.", "note": "This is one small glass. Its step scatters from glass to glass by 0.6 to 1.2 V, depending on the layer, so only the mean of many is a prediction. A state's shares are as the DFT code divides it among the atoms, and another division would give other shares.", "zero_of_the_shifts": "The blank only adds HfO₂ to HfO₂, which should shift nothing, yet its vacuum step lies 0.26 ± 0.05 V from that of the stack with no layer, for an unknown cause. So the zero of these shifts is unsure by about that much, and those from the blank were mostly more negative than the measured ones.", "threshold_shift_of_all_cells_V": {"mean": -1.041, "standard_error": 0.085, "cells": 128, "mean_from_the_stack_with_no_layer": -0.776}, "r2SCAN": {"vacuum_step_hafnia_less_silica_eV": 0.826, "slab_gap_eV": 3.376, "highest_filled_state_shares": {"Si": 0.0, "O": 0.94, "Hf": 0.03, "Sr": 0.01, "Lu": 0.01}, "lowest_empty_state_shares": {"Si": 0.3, "O": 0.68, "Hf": 0.0, "Sr": 0.03, "Lu": 0.0}, "threshold_shift_V": -2.801, "largest_force_left_eV_per_angstrom": 0.116, "dopants": {"Lu": {"effective_coordination_number": 5.72, "oxygen_bond_angstrom": 2.223, "share_of_its_oxygens_on_Si": 0.42, "share_of_its_oxygens_on_Hf": 0.75}, "Sr": {"effective_coordination_number": 5.16, "oxygen_bond_angstrom": 2.526, "share_of_its_oxygens_on_Si": 0.65, "share_of_its_oxygens_on_Hf": 0.39}}, "Si_O_Si_bridges": 42, "oxygens_on_one_Si": 12, "O_O_bonds": 0}, "structure_from_the_learned_potentials": {"cell_angstrom": [10.5, 10.5, 29.0], "elements": "Si Si O O O Si O Si Si O O Si O O Si O O O O O O Si O O Si Si Si Si O O O Si O O O O Si O Si O O O O O Si O O O Si O O Si O Si O O Si O O O Si O Si O O O O O Si O Si O O O O Hf O Hf O Hf O O Hf O Hf Hf O O Hf O O O Hf O Hf O Hf O O O Hf O Hf O Hf Hf O Hf O O O O O O O O O O O O Hf O O O O Hf Hf O O Hf O O O Hf Hf Hf O Hf O O Hf O O O O Sr O Sr Sr Sr Lu O O Sr Lu O O Sr O O O", "tags": "01101100010001111011011010111101100111011111110010010011101000001100010021211111222212222112121221111122111221211121212122121212122221222111221111111111111111111", "positions_angstrom": [[5.265, 9.789, 6.214], [7.544, 5.765, 9.23], [4.98, 0.382, 12.671], [4.364, 3.748, 6.619], [8.594, 5.292, 10.378], [1.174, 4.663, 12.895], [2.082, 4.79, 7.27], [4.171, 7.804, 8.228], [0.012, 1.104, 6.941], [0.456, 10.312, 11.026], [4.382, 6.175, 7.947], [0.307, 8.926, 5.95], [2.952, 1.602, 7.424], [9.412, 2.462, 15.083], [9.496, 9.547, 11.012], [4.102, 2.266, 14.374], [6.839, 2.404, 10.603], [5.263, 8.869, 7.592], [9.418, 2.709, 10.478], [2.41, 1.008, 12.577], [6.665, 4.502, 8.74], [3.76, 0.862, 13.553], [1.785, 2.922, 9.164], [0.81, 10.486, 6.053], [8.28, 1.802, 11.18], [8.231, 9.89, 6.187], [0.558, 2.709, 15.111], [5.395, 7.414, 10.852], [2.636, 5.805, 10.087], [2.607, 8.982, 11.809], [0.596, 0.721, 8.439], [8.195, 2.817, 13.973], [0.886, 3.278, 13.631], [3.448, 6.298, 5.578], [4.139, 8.991, 5.288], [6.06, 8.497, 11.768], [2.053, 10.419, 11.418], [6.833, 2.324, 14.743], [2.056, 1.378, 8.757], [5.275, 1.673, 19.944], [9.451, 8.428, 9.733], [3.483, 10.244, 14.733], [6.533, 6.78, 9.911], [8.4, 1.691, 12.763], [9.857, 4.247, 10.288], [2.752, 4.676, 12.455], [1.498, 8.148, 5.159], [10.365, 4.466, 8.746], [5.379, 2.824, 15.277], [6.758, 9.815, 5.528], [2.825, 8.132, 7.369], [5.89, 3.402, 9.69], [8.307, 6.558, 8.039], [2.994, 7.885, 5.762], [4.336, 8.138, 9.79], [2.756, 0.522, 9.965], [3.6, 5.147, 11.135], [8.932, 0.849, 6.578], [9.446, 8.61, 12.287], [9.318, 9.075, 5.26], [3.603, 5.219, 6.839], [0.397, 2.699, 6.831], [4.455, 2.186, 7.226], [5.073, 0.924, 6.389], [4.696, 4.016, 10.576], [0.345, 4.751, 11.449], [5.297, 2.321, 8.625], [10.45, 8.149, 7.368], [1.056, 3.74, 7.939], [8.36, 0.224, 10.674], [9.045, 8.014, 8.198], [8.076, 9.159, 7.62], [1.924, 5.669, 23.782], [3.896, 7.142, 18.021], [8.92, 5.669, 23.778], [0.188, 0.17, 19.108], [6.774, 4.582, 18.02], [1.723, 3.584, 18.412], [9.314, 7.795, 16.203], [7.087, 0.495, 19.681], [8.913, 2.859, 23.838], [1.919, 0.418, 23.788], [0.171, 1.71, 23.416], [0.175, 0.457, 21.832], [6.793, 5.788, 16.142], [8.927, 9.548, 22.318], [8.925, 0.42, 23.789], [0.17, 3.183, 22.029], [3.672, 6.958, 23.414], [8.911, 4.698, 20.15], [5.387, 9.674, 20.198], [5.422, 8.108, 23.841], [7.179, 5.746, 19.679], [5.418, 0.418, 23.774], [3.713, 5.818, 19.672], [7.18, 0.451, 21.831], [1.923, 4.296, 22.31], [3.026, 1.903, 18.533], [1.957, 4.438, 20.19], [1.942, 9.908, 20.12], [5.402, 3.11, 18.537], [7.284, 2.086, 18.605], [8.918, 4.294, 22.312], [7.158, 5.705, 21.832], [8.71, 8.512, 17.933], [3.688, 0.429, 19.737], [1.337, 1.367, 15.433], [5.415, 4.298, 22.314], [1.924, 2.86, 23.838], [0.345, 5.275, 18.156], [1.922, 8.111, 23.84], [5.484, 6.966, 20.024], [2.031, 6.99, 19.766], [5.028, 2.115, 16.721], [7.177, 8.429, 22.029], [9.48, 10.342, 17.522], [5.417, 5.666, 23.792], [8.91, 10.078, 20.098], [3.66, 0.449, 21.826], [5.454, 4.407, 15.49], [5.423, 9.54, 22.311], [5.415, 2.859, 23.838], [0.148, 8.23, 18.744], [3.673, 8.425, 22.021], [6.952, 9.666, 18.156], [3.667, 1.709, 23.408], [2.148, 8.303, 18.078], [3.669, 3.173, 22.013], [5.412, 4.436, 20.195], [7.171, 6.958, 23.416], [0.175, 8.429, 22.019], [0.177, 5.706, 21.827], [7.165, 3.179, 22.019], [0.021, 6.332, 19.808], [0.175, 6.962, 23.41], [1.924, 9.546, 22.312], [3.676, 5.702, 21.83], [5.442, 8.337, 18.57], [0.342, 2.15, 18.844], [8.634, 5.21, 15.92], [7.168, 1.712, 23.41], [8.927, 8.108, 23.841], [3.963, 9.746, 18.033], [8.64, 7.18, 19.602], [6.89, 7.135, 17.737], [8.294, 6.605, 13.237], [1.546, 10.196, 17.535], [1.101, 7.297, 11.092], [0.253, 9.666, 15.463], [5.511, 0.018, 10.519], [3.128, 0.832, 16.544], [4.617, 6.322, 11.76], [0.939, 3.782, 16.289], [4.616, 8.303, 13.753], [0.176, 6.057, 16.017], [3.652, 4.389, 18.201], [8.174, 4.237, 13.299], [8.972, 3.35, 17.618], [1.626, 7.629, 16.325], [6.447, 7.075, 14.73], [0.668, 5.947, 13.735]]}, "structure_after_r2SCAN": {"cell_angstrom": [10.5, 10.5, 29.0], "elements": "Si Si O O O Si O Si Si O O Si O O Si O O O O O O Si O O Si Si Si Si O O O Si O O O O Si O Si O O O O O Si O O O Si O O Si O Si O O Si O O O Si O Si O O O O O Si O Si O O O O Hf O Hf O Hf O O Hf O Hf Hf O O Hf O O O Hf O Hf O Hf O O O Hf O Hf O Hf Hf O Hf O O O O O O O O O O O O Hf O O O O Hf Hf O O Hf O O O Hf Hf Hf O Hf O O Hf O O O O Sr O Sr Sr Sr Lu O O Sr Lu O O Sr O O O", "tags": "01101100010001111011011010111101100111011111110010010011101000001100010021211111222212222112121221111122111221211121212122121212122221222111221111111111111111111", "positions_angstrom": [[5.265, 9.789, 6.214], [7.513, 5.788, 9.22], [4.839, 0.537, 12.445], [4.364, 3.748, 6.619], [8.568, 5.338, 10.355], [1.101, 4.788, 12.831], [2.082, 4.79, 7.27], [4.171, 7.804, 8.228], [0.012, 1.104, 6.941], [0.442, 10.295, 10.972], [4.382, 6.175, 7.947], [0.307, 8.926, 5.95], [2.952, 1.602, 7.424], [9.174, 2.697, 14.974], [9.456, 9.596, 10.99], [4.017, 2.64, 13.93], [6.804, 2.447, 10.581], [5.263, 8.869, 7.592], [9.398, 2.76, 10.516], [2.291, 1.174, 12.432], [6.665, 4.502, 8.74], [3.684, 1.147, 13.355], [1.794, 2.922, 9.156], [0.81, 10.486, 6.053], [8.23, 1.867, 11.187], [8.231, 9.89, 6.187], [0.312, 2.905, 14.978], [5.387, 7.464, 10.834], [2.639, 5.932, 10.071], [2.596, 9.068, 11.852], [0.596, 0.721, 8.439], [7.977, 2.999, 13.851], [0.704, 3.404, 13.492], [3.448, 6.298, 5.578], [4.139, 8.991, 5.288], [6.074, 8.574, 11.701], [2.029, 10.474, 11.382], [6.614, 2.63, 14.67], [2.056, 1.378, 8.757], [4.848, 1.948, 19.757], [9.41, 8.451, 9.733], [3.474, 10.63, 14.617], [6.505, 6.831, 9.858], [8.226, 1.736, 12.773], [9.824, 4.296, 10.278], [2.689, 4.808, 12.431], [1.498, 8.148, 5.159], [10.365, 4.466, 8.746], [5.107, 3.158, 15.043], [6.758, 9.815, 5.528], [2.825, 8.132, 7.369], [5.847, 3.437, 9.69], [8.307, 6.558, 8.039], [2.994, 7.885, 5.762], [4.318, 8.181, 9.778], [2.759, 0.494, 9.92], [3.576, 5.235, 11.122], [8.932, 0.849, 6.578], [9.368, 8.705, 12.291], [9.318, 9.075, 5.26], [3.603, 5.219, 6.839], [0.397, 2.699, 6.831], [4.455, 2.186, 7.226], [5.073, 0.924, 6.389], [4.633, 4.065, 10.533], [0.355, 4.861, 11.35], [5.297, 2.321, 8.625], [10.45, 8.149, 7.368], [1.056, 3.74, 7.939], [8.356, 0.3, 10.644], [9.045, 8.014, 8.198], [8.076, 9.159, 7.62], [1.471, 5.949, 23.589], [3.462, 7.42, 17.85], [8.467, 5.948, 23.586], [-0.25, 0.422, 18.93], [6.367, 4.838, 17.817], [1.328, 3.84, 18.229], [8.906, 8.005, 16.067], [6.643, 0.764, 19.492], [8.46, 3.139, 23.645], [1.466, 0.698, 23.595], [-0.282, 1.99, 23.223], [-0.278, 0.736, 21.64], [6.486, 6.06, 15.988], [8.474, 9.828, 22.126], [8.472, 0.7, 23.597], [-0.283, 3.463, 21.837], [3.219, 7.238, 23.221], [8.47, 4.956, 19.943], [4.936, 9.951, 20.01], [4.968, 8.388, 23.648], [6.75, 6.008, 19.498], [4.964, 0.698, 23.582], [3.275, 6.096, 19.489], [6.727, 0.731, 21.639], [1.47, 4.576, 22.118], [2.664, 2.19, 18.331], [1.507, 4.714, 19.993], [1.512, 10.182, 19.924], [4.961, 3.383, 18.347], [6.831, 2.335, 18.387], [8.464, 4.574, 22.12], [6.705, 5.985, 21.639], [8.274, 8.767, 17.775], [3.261, 0.705, 19.572], [1.058, 1.538, 15.246], [4.962, 4.578, 22.122], [1.471, 3.14, 23.646], [-0.074, 5.534, 17.948], [1.469, 8.39, 23.647], [5.046, 7.238, 19.853], [1.59, 7.261, 19.587], [4.599, 2.476, 16.448], [6.723, 8.709, 21.836], [9.031, 10.606, 17.342], [4.964, 5.946, 23.6], [8.462, 10.349, 19.901], [3.207, 0.729, 21.634], [5.169, 4.742, 15.213], [4.97, 9.82, 22.118], [4.962, 3.138, 23.646], [-0.288, 8.511, 18.581], [3.22, 8.705, 21.829], [6.513, 9.922, 17.981], [3.214, 1.989, 23.215], [1.71, 8.583, 17.917], [3.216, 3.453, 21.821], [4.98, 4.704, 19.988], [6.718, 7.238, 23.223], [-0.278, 8.709, 21.826], [-0.277, 5.986, 21.634], [6.712, 3.458, 21.827], [-0.407, 6.591, 19.624], [-0.278, 7.242, 23.217], [1.471, 9.826, 22.12], [3.223, 5.982, 21.638], [5.009, 8.596, 18.407], [-0.049, 2.396, 18.635], [8.291, 5.418, 15.643], [6.714, 1.992, 23.217], [8.474, 8.388, 23.649], [3.538, 10.011, 17.861], [8.209, 7.445, 19.443], [6.477, 7.394, 17.583], [8.044, 6.733, 13.143], [1.112, 10.462, 17.358], [1.065, 7.374, 11.206], [-0.25, 9.937, 15.327], [5.544, 0.057, 10.386], [2.782, 1.045, 16.411], [4.648, 6.357, 11.739], [0.678, 4.01, 16.114], [4.517, 8.663, 13.64], [-0.16, 6.295, 15.868], [3.23, 4.68, 18.012], [8.024, 4.321, 12.999], [8.556, 3.566, 17.447], [1.193, 7.924, 16.156], [6.233, 7.349, 14.572], [0.556, 6.085, 13.619]]}, "run_times": ["melt and quench of 2 cells with the learned potential PET-MAD, 64 runs (161 atoms): 2,335 to 5,266 s each on 4 vCPUs (AMD EPYC, Intel Xeon).", "r²SCAN relaxation, 128 runs (161 atoms): 110 to 1,275 s each on 16 vCPUs (AMD EPYC, Intel Xeon).", "HSE06 single point, 4 runs (161 atoms): 382 to 676 s each on 16 vCPUs (AMD EPYC)."]}